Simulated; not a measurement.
{"formula": "Sr3Pd7Au2", "space_group": "R-3m", "property": "optical response and colour of a metal", "method": {"name": "r²SCAN", "program": "dft", "known_error": "In our tests on 21 metals, its reflectance near 633 nm missed the measured one by 4 percentage points in the median, but by 19 to 28 in copper, TiN and AuAl₂, and in an earlier test by 38 in VN."}, "notes": ["The spectrum is that of independent particles, without local fields or spin–orbit coupling. The free electrons' damping isn't calculated, but taken as 0.1 eV. The transitions between bands are smeared by 0.1 eV, and their lifetimes, which would smooth peaks and dips, are left out.", "A reflectance is a flat surface's at normal incidence, and the colour is that of its mirror reflection in daylight. They and ε are means over polarisations. The film is free-standing and has that mean ε, and the sunlight is AM1.5G. The sphere is far smaller than the wavelength, and a value for a range is a mean over photon energy.", "The lowest plasmon is taken as the first energy at which ε₁ rises through zero with an ε₂ under 2, or under 5 if that zero is sharp."], "values": {"unscreened_plasma_energy_of_free_electrons_eV": 2.87, "least_unscreened_plasma_energy_over_polarisations_eV": 2.72, "polarisation_of_plasmon_and_onset": "none, as they are those of the mean ε", "lowest_plasmon_eV": null, "interband_onset_eV": null, "reflectance_percent": {"450 nm": 49, "550 nm": 56, "633 nm": 58, "650 nm": 58}, "permittivity_at_633_nm": {"ε1": -4.1, "ε2": 21}, "interband_ε2": {"0.5 eV": 31, "0.75 eV": 22, "1 eV": 26, "1.25 eV": 40, "1.5 eV": 33, "2 eV": 20, "3 eV": 10, "5 eV": 5.2}, "plasmonic_quality_−ε1/ε2_at_633_nm": 0.19, "colour_CIELAB": {"L*": 80, "a*": 0, "b*": 6, "C*": 6}, "sunlight_absorbed_by_an_opaque_piece_percent": 44, "daylight_through_a_10_nm_film_percent": 26, "width_of_hyperbolic_range_eV": 0.0, "absorption_of_a_small_sphere_in_water_um2_per_um3": {"400 to 700 nm": 19, "700 to 1350 nm": 4.2}, "mean_interband_ε2_from_800_to_2500_nm": 30}, "structure": {"cell": {"a": 5.537, "c": 26.962}, "sites": [["Sr", "3a", 0, 0, 0], ["Sr", "6c", 0, 0, 0.1399], ["Pd", "3b", 0, 0, 0.5], ["Pd", "18h", 0.1662, 0.8338, 0.2493], ["Au", "6c", 0, 0, 0.3329]], "relaxed_in": "r²SCAN", "starting_structure": "a calculated one from the Alexandria database"}, "ground_state": {"method": "r²SCAN", "program": "dft", "energy_above_hull_meV_per_atom": 0, "magnetic_order": "none"}, "notes_on_the_results": {"notes": ["The free electrons' plasma energy is 2.87 eV (3.0 across c and 2.7 along c). The mean ε₁ first rises through zero at 0.49 eV, but with an ε₂ of 38 that is too damped to count as a plasmon. The mean ε has no plasmon up to 24 eV. By axis, the lowest plasmons are: none under 8 eV (a zero at 0.64 eV is too damped) across c and 7.62 eV (a zero at 0.34 eV is too damped) along c.", "Up to 8 eV, the mean ε₂ of the transitions between bands has a local peak of 40 at 1.2 eV. It is already over 1 at 0.3 eV, the lowest energy that is looked at, so no onset is given.", "At 633 nm, by axis, ε is −1.0 + 20i across c and −10 + 24i along c. Depending on the polarisation, it reflects 55% across c and 66% along c, a contrast of 11 points.", "The absorption of a small sphere of it in water has no strong, clear peak between 0.5 and 5 eV, but rises to 80 μm² per μm³ by 5 eV. The sphere's plasmon needs ε₁ near −3.5 and a small ε₂.", "From 7.63 eV to 8 eV, the highest that is looked at, ε₁ is negative for one polarisation and positive for another, and that is the widest of several such stretches. But to count as hyperbolic it has to be larger in size than ε₂ in both, and no such range is 0.05 eV wide. Within that stretch it comes nearest at 7.86 eV, where ε is −0.34 + 2.4i across c and 0.24 + 1.6i along c."]}, "run_times": {"this_property": ["r²SCAN single point with independent-particle optics (12 atoms, 256 k-points, 217 bands, k·p interpolation between the k-points): 2.9 min on 4 vCPUs (AMD EPYC)."]}}